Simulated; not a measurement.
{"formula": "CsLiScBr5", "space_group": "C2/c", "property": "relaxed structure and formation energy", "method": {"name": "r²SCAN+rVV10", "program": "dft"}, "notes": ["The hull is built from a list of measured and predicted phases of these elements, in the same method. Most of those were relaxed by a learned potential and then loosely by DFT, which in a few left the potential's cell as it was.", "In our tests the cohesive energies of 22 transition metals missed by 0.4 eV per atom on average, and a compound carries its elements' errors in proportion.", "A label such as Br1 counts that element's sites, in the structure's order.", "The formation energy is relative to bcc Cs, bcc Li, hcp Sc (ferromagnetic in r²SCAN+rVV10, unlike the real metal; the moments lower that metal by about 40 meV per Sc atom) and solid Br₂.", "Our list of phases has no other structure of this formula, so none was compared.", "The gap of a halide in r²SCAN+rVV10 is typically 25 to 35% too narrow, by our tests."], "structure": {"cell": {"a": 8.992, "b": 12.364, "c": 10.008, "beta": 108.79}, "sites": [["Cs", "4e", 0, 0.3508, 0.25], ["Li", "4e", 0, 0.6877, 0.25], ["Sc", "4a", 0, 0, 0], ["Br", "4e", 0, 0.0672, 0.25], ["Br", "8f", 0.1005, 0.1951, 0.5938], ["Br", "8f", 0.2072, 0.426, 0.9454]], "relaxed_in": "r²SCAN+rVV10", "before_relaxation": {"source": "a calculated one from the Alexandria database", "space_group": "C2/c", "cell": {"a": 9.49, "b": 12.77, "c": 10.33, "beta": 112.88}, "sites": [["Cs", "4e", 0, 0.3398, 0.25], ["Li", "4e", 0, 0.695, 0.25], ["Sc", "4a", 0, 0, 0], ["Br", "4e", 0, 0.0591, 0.25], ["Br", "8f", 0.0934, 0.1927, 0.5939], ["Br", "8f", 0.2122, 0.4322, 0.9211]]}}, "values": {"formation_energy_eV_per_atom": -1.906, "energy_above_hull_meV_per_atom": 67, "cohesive_energy_eV_per_atom": 3.66, "band_gap_eV": 3.31, "gap_is_direct": false, "least_direct_gap_eV": 3.32, "density_g_per_cm3": 3.68, "volume_Å3_per_atom": 32.92, "magnetic_order": "none", "dimensions_of_bonding": 3, "is_polar": false, "nearest_neighbours_Å": {"Li–Br": 2.5, "Sc–Br": 2.64, "Cs–Br": 3.47}, "neighbours": {"Cs": "9 Br at 3.47 to 4.16 Å and 1 Li at 4.17 Å", "Li": "4 Br (2 at 2.50 and 2 at 2.63 Å) [LiBr₄ tetrahedron, angles 99 to 118°]", "Sc": "6 Br (4 at 2.64 and 2 at 2.67 Å) [ScBr₆ octahedron, angles 87 to 93°]", "Br1": "2 Sc at 2.64 Å (143° apart) and 1 Cs at 3.51 Å", "Br2": "1 Li at 2.50 Å, 1 Sc at 2.64 Å and 2 Cs at 3.47 and 3.79 Å", "Br3": "1 Li at 2.63 Å, 1 Sc at 2.67 Å and 2 Cs at 3.54 and 4.16 Å"}, "lowest_mixture_of_other_formulas": [{"formula": "Cs3Sc2Br9", "space_group": "P6_3/mmc", "share_of_atoms": 0.583, "formation_energy_eV_per_atom": -2.08, "structure_is_from": "the Materials Project"}, {"formula": "LiBr", "space_group": "Fm-3m", "share_of_atoms": 0.25, "formation_energy_eV_per_atom": -1.736, "structure_is_from": "the Materials Project"}, {"formula": "ScBr3", "space_group": "R-3", "share_of_atoms": 0.167, "formation_energy_eV_per_atom": -1.954, "structure_is_by_analogy": true}], "energy_above_that_mixture_meV_per_atom": 67}, "notes_on_the_results": {"notes": ["DFT reaches this structure both by itself and after a learned potential has taken the relaxation's first steps. No distortion of lower symmetry was looked for, except any that an order of spins or orbitals brings, so the crystal may be unstable against one.", "Through its 4 Br, Li shares corners with 4 Sc. Through its 6 Br, Sc shares corners with 4 Li and 2 Sc (Sc–Br–Sc 143°). That count leaves out Cs.", "No moments survive from a start with parallel spins.", "The band gap is indirect, from the zone-boundary point k = (0.5, 0.5, 0) to Γ. The least direct gap lies at a point near k = (0, 0.16, 0). Here k is in the reciprocal axes of the conventional cell."], "on_the_method": {"known_error": "On compounds with a large volume per atom in our tests, it missed measured formation enthalpies by 0.06 eV per atom and volumes by 1.7% on average. Its competing phases and elements may have used any of our builds. Put on one zero, their energies agreed within 0.13 meV per atom in nine of ten, but about one magnetic run in fifty ended in another state."}}, "run_times": {"relaxation_and_ground_state": ["The learned potential PET-MAD, first guess at the structure, which DFT may not use (16 atoms): 11 s on 4 vCPUs (AMD EPYC).", "r²SCAN+rVV10 single point (16 atoms, 18 k-points, spin-polarised): 24 s on 4 vCPUs (Intel Xeon).", "r²SCAN+rVV10 single point, 2 runs (16 atoms): 14 s (3×3×3 k-mesh, spin-polarised) and 18 s (84 k-points) on 16 vCPUs (Intel Xeon).", "r²SCAN+rVV10 relaxation, 3 runs (16 atoms): from 8 s (12 k-points, 5 steps) to 18 s (18 k-points, 5 steps) on 16 vCPUs (Intel Xeon), summing to 37 s.", "r²SCAN+rVV10 single point with band energies, 3 runs (16 atoms, 18 k-points): from 9 s (bands at 27 k-points) to 14 s (bands at 30 k-points) on 16 vCPUs (Intel Xeon), summing to 37 s.", "Together these used 31 vCPU-minutes."]}}